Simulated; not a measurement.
{"series": "Permittivity and gap: rutile TiO₂ with 1 Si for Ti in 8 formula units, as a (101) film clamped to the lattice of an electrode", "what_changes": "the electrode", "about": "These values are gathered from the members' own records, and the series may have further members that aren't given here. A pair of members is compared in the methods that have both. The methods disagree on it if two put it in opposite orders, each by more than any stated margin, and it's otherwise too close to tell if one is within that margin. Signs are counted likewise. A percentage is null where the mean size is within the margin. Agreement between methods doesn't show that they're right.", "quantities": [{"quantity": "1000 over the static permittivity normal to the film", "methods_and_checks": ["DFT in VASP at 0 K, in small ordered cells, from structures that the learned potential PET-MAD proposed. Each functional has its own relaxations. A ferroelectric cell's permittivity is that of one frozen domain. So a dopant or strain that makes it more polar can lower it here, and yet raise it at room temperature, by bringing the Curie point nearer. No such permittivity has a check against measurements. Of the checks against measurements that bear on such cells, r²SCAN+rVV10 passed 1 and missed 4, as the members' records say. It missed the check of changes with doping and alloying. A doped cell is one arrangement in one shape of cell, either of which can decide the sign of a change. Undoped rutile TiO₂ is much too soft here. Its permittivity in r²SCAN+rVV10 is about 270 along a and 440 along c, against a measured 90 and 167 at room temperature, and 115 and 251 at 4 K (Samara and Peercy). So it probably turns polar too readily with strain or dopants. In PBEsol even the stress-free crystal distorts, by its vibration at (½, ½, ¼), which the real one doesn't."], "members": [{"member": "IrO₂", "r²SCAN+rVV10": 8.8, "PBEsol": 7.1, "LDA": 8.7}, {"member": "MoO₂", "note": "By formal charges, its ions' shifts give a polarisation in µC/cm² of 5.1 in r²SCAN+rVV10, 4.4 in PBEsol and 4.7 in the LDA. Its own record lists a doubt.", "r²SCAN+rVV10": 17.5, "PBEsol": 16.6, "LDA": 16.3}, {"member": "RuO₂", "r²SCAN+rVV10": 9.3, "PBEsol": 8.0, "LDA": 9.2}, {"member": "SnO₂", "note": "By formal charges, its ions' shifts give a polarisation in µC/cm² of 4.9 in r²SCAN+rVV10, 4.3 in PBEsol and 4.2 in the LDA. Its own record lists a doubt.", "r²SCAN+rVV10": 18.4, "PBEsol": 19.4, "LDA": 17.9}], "agreement": {"margin": 0.4, "all methods": {"on_each_member's_sign": {"agree": 4, "disagree": 0}, "on_each_pair's_order": {"agree": 6, "disagree": 0}}, "PBEsol against r²SCAN+rVV10": {"on_each_member's_sign": {"agree": 4, "disagree": 0}, "on_each_pair's_order": {"agree": 6, "disagree": 0}, "mean_difference": -0.725, "mean_absolute_difference_as_percent_of_the_mean_size": 9.1, "mean_absolute_difference_in_changes_between_members_as_percent_of_their_mean_size": 23.0}, "LDA against r²SCAN+rVV10": {"on_each_member's_sign": {"agree": 4, "disagree": 0}, "on_each_pair's_order": {"agree": 6, "disagree": 0}, "mean_difference": -0.475, "mean_absolute_difference_as_percent_of_the_mean_size": 3.5, "mean_absolute_difference_in_changes_between_members_as_percent_of_their_mean_size": 10.0}}}, {"quantity": "1000 over the mean static permittivity", "methods_and_checks": ["DFT in VASP at 0 K, in small ordered cells, from structures that the learned potential PET-MAD proposed. Each functional has its own relaxations. A ferroelectric cell's permittivity is that of one frozen domain. So a dopant or strain that makes it more polar can lower it here, and yet raise it at room temperature, by bringing the Curie point nearer. No such permittivity has a check against measurements. Of the checks against measurements that bear on such cells, r²SCAN+rVV10 passed 1 and missed 4, as the members' records say. It missed the check of changes with doping and alloying. A doped cell is one arrangement in one shape of cell, either of which can decide the sign of a change. Undoped rutile TiO₂ is much too soft here. Its permittivity in r²SCAN+rVV10 is about 270 along a and 440 along c, against a measured 90 and 167 at room temperature, and 115 and 251 at 4 K (Samara and Peercy). So it probably turns polar too readily with strain or dopants. In PBEsol even the stress-free crystal distorts, by its vibration at (½, ½, ¼), which the real one doesn't."], "members": [{"member": "IrO₂", "r²SCAN+rVV10": 9.9, "PBEsol": 8.9, "LDA": 10.2}, {"member": "MoO₂", "note": "By formal charges, its ions' shifts give a polarisation in µC/cm² of 5.1 in r²SCAN+rVV10, 4.4 in PBEsol and 4.7 in the LDA. Its own record lists a doubt.", "r²SCAN+rVV10": 11.6, "PBEsol": 12.2, "LDA": 11.3}, {"member": "RuO₂", "r²SCAN+rVV10": 10.5, "PBEsol": 9.5, "LDA": 10.7}, {"member": "SnO₂", "note": "By formal charges, its ions' shifts give a polarisation in µC/cm² of 4.9 in r²SCAN+rVV10, 4.3 in PBEsol and 4.2 in the LDA. Its own record lists a doubt.", "r²SCAN+rVV10": 12.2, "PBEsol": 14.8, "LDA": 12.6}], "agreement": {"margin": 0.4, "all methods": {"on_each_member's_sign": {"agree": 4, "disagree": 0}, "on_each_pair's_order": {"agree": 6, "disagree": 0}}, "PBEsol against r²SCAN+rVV10": {"on_each_member's_sign": {"agree": 4, "disagree": 0}, "on_each_pair's_order": {"agree": 6, "disagree": 0}, "mean_difference": 0.3, "mean_absolute_difference_as_percent_of_the_mean_size": 11.8, "mean_absolute_difference_in_changes_between_members_as_percent_of_their_mean_size": 155.0}, "LDA against r²SCAN+rVV10": {"on_each_member's_sign": {"agree": 4, "disagree": 0}, "on_each_pair's_order": {"agree": 6, "disagree": 0}, "mean_difference": 0.15, "mean_absolute_difference_as_percent_of_the_mean_size": 2.7, "mean_absolute_difference_in_changes_between_members_as_percent_of_their_mean_size": 27.5}}}, {"quantity": "the permittivity between fields of ±1 MV/cm normal to the film", "methods_and_checks": ["DFT in VASP at 0 K, in small ordered cells, from structures that the learned potential PET-MAD proposed. Each functional has its own relaxations. Of the checks against measurements that bear on such cells, r²SCAN+rVV10 passed none and missed 1, as the members' records say. A doped cell is one arrangement in one shape of cell, either of which can decide the sign of a change."], "members": [{"member": "IrO₂", "r²SCAN+rVV10": 110.0, "PBEsol": 129.0, "LDA": 110.0}, {"member": "MoO₂", "note": "Its own record lists a doubt.", "r²SCAN+rVV10": 57.5, "PBEsol": 60.4, "LDA": 61.5}, {"member": "RuO₂", "r²SCAN+rVV10": 106.0, "PBEsol": 121.0, "LDA": 105.0}, {"member": "SnO₂", "note": "Its own record lists a doubt.", "r²SCAN+rVV10": 54.6, "PBEsol": 51.5, "LDA": 55.6}], "agreement": {"margin": 3.3, "all methods": {"on_each_member's_sign": {"agree": 4, "disagree": 0}, "on_each_pair's_order": {"agree": 5, "disagree": 0, "too_close_to_tell": 1}}, "PBEsol against r²SCAN+rVV10": {"on_each_member's_sign": {"agree": 4, "disagree": 0}, "on_each_pair's_order": {"agree": 5, "disagree": 0, "too_close_to_tell": 1}, "mean_difference": 8.45, "mean_absolute_difference_as_percent_of_the_mean_size": 12.2, "mean_absolute_difference_in_changes_between_members_as_percent_of_their_mean_size": 36.5}, "LDA against r²SCAN+rVV10": {"on_each_member's_sign": {"agree": 4, "disagree": 0}, "on_each_pair's_order": {"agree": 5, "disagree": 0, "too_close_to_tell": 1}, "mean_difference": 1.0, "mean_absolute_difference_as_percent_of_the_mean_size": 1.8, "mean_absolute_difference_in_changes_between_members_as_percent_of_their_mean_size": 7.5}}}, {"quantity": "the gap, in eV", "methods_and_checks": ["DFT in VASP at 0 K, in small ordered cells, from structures that the learned potential PET-MAD proposed. Each functional has its own relaxations, but for the hybrids and any G₀W₀, which are on the r²SCAN+rVV10 structures. Of the checks against measurements that bear on such cells, HSE06 passed 1 and missed none, as the members' records say. A doped cell is one arrangement in one shape of cell, either of which can decide the sign of a change."], "members": [{"member": "IrO₂", "r²SCAN+rVV10": 2.23, "PBEsol": 1.88, "LDA": 1.84, "HSE06": 3.44, "dielectric-dependent hybrid": 3.14}, {"member": "MoO₂", "note": "Its own record lists a doubt.", "r²SCAN+rVV10": 2.6, "PBEsol": 2.25, "LDA": 2.18, "HSE06": 3.79, "dielectric-dependent hybrid": 3.67}, {"member": "RuO₂", "r²SCAN+rVV10": 2.24, "PBEsol": 1.88, "LDA": 1.84, "HSE06": 3.45, "dielectric-dependent hybrid": 3.15}, {"member": "SnO₂", "note": "Its own record lists a doubt.", "r²SCAN+rVV10": 2.53, "PBEsol": 2.25, "LDA": 2.13, "HSE06": 3.72, "dielectric-dependent hybrid": 3.61}], "agreement": {"margin": 0.02, "all methods": {"on_each_member's_sign": {"agree": 4, "disagree": 0}, "on_each_pair's_order": {"agree": 4, "disagree": 0, "too_close_to_tell": 2}}, "PBEsol against r²SCAN+rVV10": {"on_each_member's_sign": {"agree": 4, "disagree": 0}, "on_each_pair's_order": {"agree": 4, "disagree": 0, "too_close_to_tell": 2}, "mean_difference": -0.335, "mean_absolute_difference_as_percent_of_the_mean_size": 14.0, "mean_absolute_difference_in_changes_between_members_as_percent_of_their_mean_size": 17.1}, "LDA against r²SCAN+rVV10": {"on_each_member's_sign": {"agree": 4, "disagree": 0}, "on_each_pair's_order": {"agree": 5, "disagree": 0, "too_close_to_tell": 1}, "mean_difference": -0.402, "mean_absolute_difference_as_percent_of_the_mean_size": 16.8, "mean_absolute_difference_in_changes_between_members_as_percent_of_their_mean_size": 6.4}, "HSE06 against r²SCAN+rVV10": {"on_each_member's_sign": {"agree": 4, "disagree": 0}, "on_each_pair's_order": {"agree": 5, "disagree": 0, "too_close_to_tell": 1}, "mean_difference": 1.2, "mean_absolute_difference_as_percent_of_the_mean_size": 50.0, "mean_absolute_difference_in_changes_between_members_as_percent_of_their_mean_size": 5.7}, "dielectric-dependent hybrid against r²SCAN+rVV10": {"on_each_member's_sign": {"agree": 4, "disagree": 0}, "on_each_pair's_order": {"agree": 5, "disagree": 0, "too_close_to_tell": 1}, "mean_difference": 0.992, "mean_absolute_difference_as_percent_of_the_mean_size": 41.4, "mean_absolute_difference_in_changes_between_members_as_percent_of_their_mean_size": 47.9}}}]}